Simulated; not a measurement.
{"formula": "PdCrF6", "space_group": "P-1", "property": "lattice thermal conductivity", "of": {"temperature_K": 300}, "method": {"name": "the phonons' Boltzmann equation with three-phonon, four-phonon and isotope scattering but none by spins, and wave-like tunnelling between branches, on forces from r²SCAN+U", "program": "The DFT code, phono3py 4.13 and FourPhonon 1.3, with our own scripts for the force constants", "known_error": "In our test of r²SCAN near 300 K on 44 crystals that are bonded in three dimensions, it lay typically 13% above single crystals' measured values and 50% above polycrystals', and one in ten was off by a factor of 2. None of those was a metal or a magnet, or held hydrogen."}, "notes": ["The crystal is taken as perfectly ordered, and any mixing of its elements on one kind of site, as in a solid solution, would usually lower the conductivity, and greatly if their masses differ widely.", "The conductivity is a mean over directions, for the perfect lattice as it is at 0 K, whether or not that survives to this temperature.", "The force constants were fitted to the forces in 86 randomly displaced supercells, with Born charges found by perturbation theory with PBEsol+U, on the crystal as relaxed in that, with a U of 2.8 eV on Cr and 3.5 eV on Pd.", "The forces are those of the antiferromagnetic state that was calculated, at 0 K. Heat that the spins carry is left out, and so is their scattering of phonons. That scattering would lower the lattice's part, above all where the spins are disordered. In our test at 300 K, MnF₂, MnO and MnTe, and NiO and Fe₂O₃ with a U, came out at 0.7 to 1.4 times their measured conductivities, but Cr₂O₃ at 3.4 times.", "The strongest bonds set the cubic forces' share, which says little of a loosely held atom.", "The carriers' medians are weighted by the heat that each mode carries, and that of the free path needn't be the product of the other two. These medians follow whichever modes still carry the heat, so more scattering can raise them.", "Branches are counted from the lowest at each wavevector.", "The phonons' mesh has 1,331 wavevectors, and a listed mode's share of the heat is that of all its equivalent wavevectors together. The modes nearest Γ also stand for the longer waves that the mesh misses, so their shares, and those of the lowest frequencies, depend on the mesh.", "Tunnelling between branches is in the conductivity, and is left out of the shares of the heat and of the medians.", "An element's sites are numbered in the order in which the structure lists them.", "The heat capacity and the diffusivity too are the vibrations' alone.", "Wavevectors q are in the reciprocal axes of the conventional cell.", "The remaining notes are on the crystal's structure and ground state.", "r²SCAN+U can choose the wrong magnetic order, or give one to a crystal that really has none."], "caution": "The crystal's structure or ground state is in some doubt; see the notes after the results.", "structure": {"cell": {"a": 4.885, "b": 4.906, "c": 5.301, "alpha": 63.32, "beta": 89.68, "gamma": 61.19}, "sites": [["Pd", "1a", 0, 0, 0], ["Cr", "1f", 0.5, 0, 0.5], ["F", "2i", 0.1105, 0.1503, 0.253], ["F", "2i", 0.2517, 0.1565, 0.7422], ["F", "2i", 0.4269, 0.4607, 0.2674]], "relaxed_in": "r²SCAN+U (U = 1 eV on Cr)", "starting_structure": "a calculated one, made by putting other elements into a structure from the Materials Project or the Crystallography Open Database and relaxing it with the learned potential PET-OMat"}, "values": {"conductivity_W_per_m_K": 9.8, "conductivity_by_axis_W_per_m_K": {"a": 9.2, "b": 7.8, "c": 12}, "principal_conductivities_W_per_m_K": [7.7, 9.3, 12], "isotopically_pure_conductivity_W_per_m_K": 9.9, "conductivity_in_100_nm_grains_W_per_m_K": 7.2, "conductivity_by_axis_within_one_100_nm_grain_W_per_m_K": {"a": 6.9, "b": 5.7, "c": 8.8}, "frequency_below_which_heat_is_carried_in_100_nm_grains_cm-1": {"50%": 83, "90%": 198}, "percent_of_heat_by_the_lowest_three_branches_in_100_nm_grains": 81, "lattice_thermal_diffusivity_mm2_per_s": 3.5, "isochoric_heat_capacity_MJ_per_m3_K": 2.84, "heat_carriers": {"median_free_path_nm": 26, "median_speed_km_per_s": 3.2, "median_lifetime_ps": 7.5, "percent_of_heat_capacity_that_carries_half_the_heat": 2.4}, "frequency_below_which_heat_is_carried_cm-1": {"50%": 73, "90%": 171}, "percent_of_heat_by_frequency_cm-1": {"0 to 25": 9, "25 to 50": 21, "50 to 75": 22, "75 to 100": 22, "100 to 125": 10, "125 to 150": 4, "150 to 175": 2, "175 to 200": 2, "200 to 225": 1, "225 to 250": 1, "over 250": 5}, "percent_of_heat_by_branch": {"1": 34, "2": 31, "3": 21, "4": 2, "5": 1, "6": 2, "7 to 24": 10}, "modes_that_carry_the_most_heat": [{"branch": 1, "at": "q = (1/11, 1/11, 0)", "equivalent_wavevectors": 2, "frequency_cm-1": 22, "speed_km_per_s": 4.5, "lifetime_ps": 54, "percent_of_heat": 1.4}, {"branch": 3, "at": "q = (0, 0, 1/11)", "equivalent_wavevectors": 2, "frequency_cm-1": 32, "speed_km_per_s": 5.1, "lifetime_ps": 41, "percent_of_heat": 1.3}, {"branch": 3, "at": "q = (1/11, 0, 0)", "equivalent_wavevectors": 2, "frequency_cm-1": 28, "speed_km_per_s": 3.9, "lifetime_ps": 54, "percent_of_heat": 1.0}, {"branch": 1, "at": "q = (1/11, 0, 0)", "equivalent_wavevectors": 2, "frequency_cm-1": 24, "speed_km_per_s": 4.5, "lifetime_ps": 38, "percent_of_heat": 1.0}, {"branch": 3, "at": "q = (1/11, 1/11, 0)", "equivalent_wavevectors": 2, "frequency_cm-1": 30, "speed_km_per_s": 4.6, "lifetime_ps": 37, "percent_of_heat": 1.0}, {"branch": 2, "at": "q = (0, 0, 1/11)", "equivalent_wavevectors": 2, "frequency_cm-1": 24, "speed_km_per_s": 4.3, "lifetime_ps": 42, "percent_of_heat": 0.9}, {"branch": 3, "at": "q = (0, 1/11, 1/11)", "equivalent_wavevectors": 2, "frequency_cm-1": 29, "speed_km_per_s": 4.6, "lifetime_ps": 33, "percent_of_heat": 0.9}, {"branch": 2, "at": "q = (0, 1/11, 0)", "equivalent_wavevectors": 2, "frequency_cm-1": 17, "speed_km_per_s": 2.5, "lifetime_ps": 120, "percent_of_heat": 0.9}], "heat_capacity_weighted_anharmonic_linewidth_percent_of_frequency": 2.3, "cubic_forces_at_classical_thermal_displacements_percent_of_harmonic": 19, "four_phonon_percent_of_heat_carrying_phonons_scattering": 7, "tunnelling_percent_of_conductivity": 4}, "ground_state": {"method": "r²SCAN+U", "program": "dft", "energy_above_hull_meV_per_atom": 42, "magnetic_order": "antiferromagnetic"}, "notes_on_the_results": {"notes": ["The direction of the lowest principal value lies 15° from b.", "The conductivity would be 7% higher without four-phonon scattering, and 1% lower in the relaxation-time approximation.", "Our own correction for the longest sound waves, which phono3py's mesh samples poorly, gives 8% of the conductivity.", "The grains' walls are taken to scatter every phonon. The conductivity in grains includes 0.37 W/(m K) of tunnelling, which was calculated again with the walls' scattering added to the modes' widths. The values by axis within one grain include tunnelling.", "Tunnelling isn't calculated again for the mean values without four-phonon scattering and with one isotope of each element, but is held at 0.36 W/(m K).", "By the fitted force constants, the lowest optical mode at Γ is 148 cm⁻¹, with 100% of its kinetic energy on F (50% on F2 and 41% on F1); and the lowest mode of the waves that double the cell, at q = (0, 1/2, 0), is 71 cm⁻¹, moving the atoms mostly along c, with 47% of its kinetic energy on Pd, 33% on F (17% on F1 and 15% on F2) and 19% on Cr. A mode can be low because its atoms are heavy, so these shares needn't show which atom is held most loosely.", "A separate calculation of its harmonic spectrum, by frozen waves, found no imaginary mode at its own wavevectors.", "The remaining notes are on the crystal's structure and ground state.", "The crystal has moments on Pd, which has no U, and in our tests on such compounds the gap in r²SCAN+U was typically a third of HSE06's."]}, "run_times": {"this_property": ["Drawing of randomly displaced supercells: 2 s on 4 vCPUs (Intel Xeon).", "r²SCAN+U single point, 90 runs (spin-polarised): from 14 s (48 atoms, 12 k-points) to 85 s (80 atoms, 18 k-points) on 16 vCPUs (AMD EPYC), summing to 49 min.", "PBEsol+U single point, 6 runs (16 atoms, spin-polarised): from 10 s (32 k-points, light settings) to 49 s (210 k-points) on 4 vCPUs, summing to 2.5 min.", "PBEsol+U search for the lowest filling of the orbitals, 2 runs (16 atoms, 18 k-points, spin-polarised, light settings): 4 to 18 s each on 4 vCPUs.", "PBEsol+U relaxation (16 atoms, 96 k-points, spin-polarised, 7 steps): 22 s on 16 vCPUs (Intel Xeon 6975P-C).", "PBEsol+U single point with band energies, 2 runs (16 atoms, 210 k-points, spin-polarised): 25 s (bands at 75 k-points) and 56 s (bands at 356 k-points) on 4 vCPUs (AMD EPYC 9R45).", "PBEsol+U DFPT permittivity and Born charges with their ground state (16 atoms, 120 k-points, further k-points of its own for the field's response, spin-polarised): 29 s on 16 vCPUs (AMD EPYC).", "phono3py and FourPhonon, phonon Boltzmann transport with three-phonon scattering and randomly sampled four-phonon processes, after a fit of force constants to given forces (8 atoms, 1,331 three-phonon q-points): 12 min on 16 vCPUs (AMD EPYC).", "Together these used 17 vCPU-hours."]}}